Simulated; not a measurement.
{"formula": "YSc3Mg4", "space_group": "P4/mmm", "property": "Bader charges", "method": {"name": "r²SCAN, with Bader's analysis of the density", "program": "our DFT code", "known_error": "In our tests on over 100 crystals, our DFT code's and VASP's mean charges of an element differed by 0.01 e in the median, and by about 0.3 e at most, in perchlorates, where our DFT code's match a calculation with all the electrons."}, "notes": ["A Bader charge is not an oxidation state: in a salt it's usually smaller, and in an alloy it also counts how the atoms share the space.", "Our own script averages the atoms' charges, and gives any maximum of the density on a bond between two like atoms of a non-metal or metalloid to those atoms.", "Electrons between the atoms, as in an electride, count as an atom's unless the density has a maximum there."], "caution": "The crystal's structure or ground state is in some doubt; see the notes after the results.", "structure": {"cell": {"a": 5.148, "c": 7.361}, "sites": [["Y", "1a", 0, 0, 0], ["Sc", "1b", 0, 0, 0.5], ["Sc", "1c", 0.5, 0.5, 0], ["Sc", "1d", 0.5, 0.5, 0.5], ["Mg", "4i", 0, 0.5, 0.2609]], "relaxed_in": "r²SCAN", "starting_structure": "a calculated one from the Alexandria database"}, "values": {"mean_charges_e": {"Y": 0.96, "Sc": 0.89, "Mg": -0.91}, "mean_basin_volumes_Å3": {"Y": 22.8, "Sc": 18.9, "Mg": 28.9}}, "ground_state": {"method": "r²SCAN", "program": "our DFT code", "energy_above_hull_meV_per_atom": 12, "magnetic_order": "ferrimagnetic", "kind_of_order_is_decided_in_this_method": false}, "notes_on_the_results": {"notes": ["The remaining notes are on the crystal's structure and ground state.", "The magnetic order is undecided, since the lowest states are too close to rank with confidence. DFT often gives a metal weak moments that the real one lacks, so this one's may not be real."]}, "run_times": {"this_property": ["Our DFT code, r²SCAN single point with Bader charges (8 atoms, 490 k-points, spin-polarised): 7.3 min on 4 vCPUs (AMD EPYC)."]}}